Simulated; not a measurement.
{"formula": "Nb2BN", "space_group": "Cmcm", "property": "phonon-limited electrical resistivity", "method": {"name": "Harmonic phonons and their coupling to the electrons by linear response in r²SCAN, without spin–orbit coupling, and then the Boltzmann equation, whose result our own script scales to the converged plasma energy", "program": "dft", "known_error": "In our tests it gave 0.35 to 1.6 times the measured resistivities of 37 compounds, and typically 0.85 times."}, "notes": ["The mesh of phonons stands for a supercell 12 Å wide. The electrons' smearing of 0.4 eV, with which the phonons were calculated, can hide a weak charge-density wave. For the sums over the Fermi surface, the phonons and their coupling were interpolated onto a much denser mesh.", "The resistivity that is given without an axis is the inverse of the conductivity's mean over directions, the mean free path is a mean too, and the plasma energy a root mean square.", "In our tests on 20 superconductors, λ in r²SCAN was typically 1.5 times the value inferred from experiment."], "structure": {"cell": {"a": 3.166, "b": 17.91, "c": 3.115}, "sites": [["Nb", "4c", 0, 0.073, 0.25], ["Nb", "4c", 0, 0.3187, 0.25], ["B", "4c", 0, 0.4728, 0.25], ["N", "4c", 0, 0.1944, 0.25]], "relaxed_in": "r²SCAN", "starting_structure": "a calculated one from the Open Quantum Materials Database"}, "values": {"resistivity_300K_microohm_cm": 24, "resistivity_by_axis_300K_microohm_cm": {"a": 16, "b": 40, "c": 26}, "resistivity_rise_300K_percent_per_K": 0.4, "resistivity_77K_microohm_cm": 2.9, "resistivity_of_8nm_wire_along_best_of_three_axes_300K_microohm_cm": 30, "current_weighted_mean_free_path_300K_nm": 8.0, "drude_lifetime_300K_fs": 9.1, "electronic_thermal_conductivity_by_wiedemann_franz_300K_W_per_m_K": 31, "plasma_energy_eV": 4.8, "plasma_energy_by_axis_eV": {"a": 5.8, "b": 3.1, "c": 5.0}, "root_mean_square_fermi_speed_1e6_m_per_s": 0.58, "states_of_both_spins_at_fermi_level_per_eV_per_atom": 0.28, "electron_phonon_coupling_lambda": 0.58, "transport_electron_phonon_coupling": 0.76, "phonon_energy_below_which_half_of_the_transport_coupling_lies_meV": 21, "phonon_energy_below_which_half_of_the_resistivity_at_77K_lies_meV": 16}, "ground_state": {"method": "r²SCAN", "program": "dft", "energy_above_hull_meV_per_atom": 33, "magnetic_order": "none"}, "notes_on_the_results": {"notes": ["In μΩ cm, the resistivity is 1207 times the transport coupling, λ_tr, over the square of the plasma energy in eV, times 0.89 for how fully 300 K excites the phonons, and times 0.66 for the rest: the current favours the states that scatter least, and the bands change within kT of the Fermi level. The rise with temperature and the value at 77 K are by Ziman's formula, which at 77 K lay 10 to 80% above the full Boltzmann equation in our tests.", "The wire is a square one along a, the best of three directions at right angles, whose walls scatter every electron diffusely. Wires in other directions may differ: in our two tests on cubic metals, they gave up to 7% more in NiAl, and about twice as much in ReO₃.", "The mean free path isn't scaled to the converged plasma energy, and its convergence with the mesh for the Fermi surface wasn't checked. With an eighth of the points on the mesh for the Fermi surface, the resistivity comes out within 1%, and the wire's differs by under 1%. The density of states on the mesh for the Fermi surface is 5% above the converged one, so λ is probably about as much too high. The figure that is given for the states at the Fermi level is the converged one, and not the mesh's. The phonons' own mesh wasn't refined. At q = (0, 1, 0), q = (0, 1, 0.5), q = (0.5, 0.5, 0) and q = (0.5, 0.5, 0.5) in the reciprocal axes of the cell that is given, where a distortion would double the primitive cell, the phonons are merely interpolated, so an instability there could be missed."]}, "run_times": {"this_property": ["r²SCAN single point, 2 runs (8 atoms): 3 s (100 k-points) and 14 s (1,056 k-points) on 4 vCPUs.", "r²SCAN relaxation (8 atoms, 480 k-points, 4 steps): 23 s on 4 vCPUs (Intel Xeon Platinum 8223CL).", "r²SCAN DFPT electron–phonon coupling with its ground state, Boltzmann resistivity and Eliashberg equations (8 atoms, 540 k-points, 20-point q-mesh, 10,240-point fine k- and q-mesh): 11 min on 60 vCPUs (AMD EPYC).", "Together these used 11 vCPU-hours."]}}